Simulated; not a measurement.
{"formula": "BaMgF4", "space_group": "Cmc2_1", "property": "relaxed structure and ground state", "method": {"name": "revPBE+D3", "program": "dft", "in_general": "The crystal is relaxed with density functional theory in a plane-wave PAW code, using revPBE+D3, with spin. That is revPBE, a GGA functional, with the D3(BJ) correction for dispersion forces. DFT starts from a learned potential's guess (PET-MAD or PET-OMat) where that lies near the starting structure, and from the starting structure too where the guess goes far. A few collinear magnetic orders are tried wherever a moment survives, and the relaxation keeps the starting symmetry unless such an order lowers it. All this is at 0 K, for perfectly ordered crystals, without zero-point energy, spin–orbit coupling or a Hubbard U."}, "values": {"volume_Å3_per_atom": 15.16, "density_g_per_cm3": 4.34, "formation_energy_eV_per_atom": -3.688, "band_gap_eV": 7.13, "least_direct_gap_eV": 7.22, "magnetic_order": "none"}, "structure": {"cell": {"a": 4.152, "b": 14.844, "c": 5.905}, "sites": [["Ba", "4a", 0, 0.1504, 0], ["Mg", "4a", 0, 0.4159, 0.0411], ["F", "4a", 0, 0.0794, 0.5536], ["F", "4a", 0, 0.3032, 0.2319], ["F", "4a", 0, 0.3379, 0.7706], ["F", "4a", 0, 0.4726, 0.3579]], "relaxed_in": "revPBE+D3", "starting_structure": "a measured one from the Crystallography Open Database", "before_relaxation": {"space_group": "Cmc2_1", "cell": {"a": 4.127, "b": 14.515, "c": 5.82}, "sites": [["Ba", "4a", 0, 0.1483, 0], ["Mg", "4a", 0, 0.4145, 0.0342], ["F", "4a", 0, 0.0789, 0.5434], ["F", "4a", 0, 0.3045, 0.2297], ["F", "4a", 0, 0.3347, 0.7692], ["F", "4a", 0, 0.4755, 0.345]]}}, "measured": ["Measured at 250 K: a = 4.127 Å, b = 14.515 Å and c = 5.820 Å (Posse et al., Acta Crystallographica B, 2009; COD 2104451). The relaxed volume is 4.4% larger. In the measured cell, the relaxed fractional coordinates put every atom within 0.06 Å of its measured place."], "notes_on_the_results": {"notes": ["Relaxed BaMgF₄: space group Cmc2_1, 12 atoms in the primitive cell, 15.16 Å³ per atom, 4.34 g/cm³", "Neighbours: Ba has 11 F at 2.63 to 3.43 Å [2 more F at 3.97 Å]. Mg has 6 F at 1.97 to 2.08 Å [MgF₆ octahedron, angles 80 to 99°]. F1 has 2 Mg at 2.08 Å (174° apart) and 3 Ba (1 at 2.84 and 2 at 3.43 Å). F2 has 1 Mg at 2.02 Å and 3 Ba (1 at 2.65 and 2 at 2.70 Å). F3 has 1 Mg at 1.97 Å and 3 Ba (2 at 2.63 and 1 at 3.10 Å). F4 has 2 Mg at 1.98 and 2.05 Å (147° apart) and 2 Ba at 2.89 Å. The shortest Ba–Mg distance is 3.55 Å and Mg–Mg 3.87 Å.", "Formation energy: −3.688 eV per atom, from bcc Ba (space group Im-3m), hcp Mg (space group P6_3/mmc) and F₂ molecules.", "Magnetism: no moments survive from a start with parallel spins.", "Band gap (revPBE+D3): 7.13 eV, indirect, from a point near k = (0.47, 0.17, 0) to Γ. The least direct gap is 7.22 eV, at Γ. Here k is in the reciprocal axes of the conventional cell."]}, "run_times": {"this_calculation": ["revPBE+D3 single point, 2 runs (12 atoms): 6 s (200 k-points) and 14 s (48 k-points, spin-polarised) on 4 vCPUs (AMD EPYC).", "revPBE+D3 relaxation (12 atoms, 48 k-points, 8 steps): 23 s on 4 vCPUs (AMD EPYC).", "revPBE+D3 single point with band energies, 2 runs (12 atoms, 48 k-points): 5 s (bands at 15 k-points) and 13 s (bands at 83 k-points) on 4 vCPUs (AMD EPYC).", "s-dftd3, D3 dispersion energies at several volumes (12 atoms): 1 s on 4 vCPUs (AMD EPYC).", "Together these used 4.1 vCPU-minutes."]}}